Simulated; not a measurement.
{"material": "amorphous SiO₂/largely crystalline HfO₂ with an oxide layer of Sr, at 3.6×10¹⁴ cations/cm²", "family": "thinner and thicker dipole layers between amorphous silica and largely crystalline hafnia", "design": {"dopant": "Sr", "codopant": null, "share": 50, "cations": 4}, "added_cations_1e14_per_cm2": {"Sr": 3.63}, "method": "Learned potentials made this structure. NEP89 quenched the two films, and PET-MAD relaxed them, and then, with every mass set to 25 u, melted the middle of the stack at 5000 K, held it at 3200 K for 4.5 ps, cooled it to 1400 K in 9 ps and then to 100 K, and relaxed it. r²SCAN at 500 eV (PAW, Γ point, dipole correction) then relaxed it for up to 12 steps, towards 0.12 eV/Å. Atoms tagged 0 stayed where the potentials put them, and those tagged 2 moved as one body. The undoped stacks' and crystalline oxides' values were calculated beforehand in the DFT code, with the same PAW files. A threshold shift is the vacuum step of a blank, which is the same stack with a layer of HfO₂, less this stack's. The blank's layer has as many cations as this one. What HSE06 adds to the blank is taken from a blank with eight. No cell was tested for whether bonds still join the silica to the hafnia.", "check_against_measurements": "At this dose the method failed its check. With La, Al and Y, mean shifts from the blank were 0.165 V off, where predicting no shift gives 0.166, though the three came out in the measured order. From the stack with no layer, which wasn't the check's zero, they were 0.05 V off. The measured values were interpolated or scaled from other doses, and the other elements and quantities are unchecked at this one. Measured with Sr alone, in other stacks: the most negative of five caps of unknown dose (Kirsch et al., Applied Physics Letters, 2008), whose shifts were 0.25 to 0.6 V in size (Sivasubramani et al., VLSI Symposium 2007).", "limits": "There is no silicon channel, gate metal or fixed charge, and the layer was put at the interface by hand. The potentials have no explicit long-range electrostatics. PET-MAD's energies favour large dipoles more than r²SCAN's do, so it probably exaggerates differences between layers. The slab's free faces can set its gap. The melt's height is fixed by an assumed volume for each oxide, which the added thickness mostly repeats.", "note": "This is one small glass. Its step scatters from glass to glass by 0.6 to 1.2 V, depending on the layer, so only the mean of many is a prediction. A state's shares are as the DFT code divides it among the atoms, and another division would give other shares.", "zero_of_the_shifts": "The blank only adds HfO₂ to HfO₂, which should shift nothing, yet its vacuum step lies 0.21 ± 0.05 V from that of the stack with no layer, for an unknown cause. So the zero of these shifts is unsure by about that much, and those from the blank were mostly more negative than the measured ones.", "threshold_shift_of_all_cells_V": {"mean": -0.639, "standard_error": 0.076, "cells": 128, "mean_from_the_stack_with_no_layer": -0.425}, "r2SCAN": {"vacuum_step_hafnia_less_silica_eV": -0.33, "slab_gap_eV": 3.955, "highest_filled_state_shares": {"Si": 0.0, "O": 0.95, "Hf": 0.05, "Sr": 0.0}, "lowest_empty_state_shares": {"Si": 0.05, "O": 0.54, "Hf": 0.31, "Sr": 0.1}, "threshold_shift_V": -1.362, "largest_force_left_eV_per_angstrom": 0.083, "dopants": {"Sr": {"effective_coordination_number": 4.97, "oxygen_bond_angstrom": 2.493, "share_of_its_oxygens_on_Si": 0.56, "share_of_its_oxygens_on_Hf": 0.61}}, "Si_O_Si_bridges": 43, "oxygens_on_one_Si": 10, "O_O_bonds": 0}, "structure_from_the_learned_potentials": {"cell_angstrom": [10.5, 10.5, 28.0], "elements": "Si Si O O O Si O Si Si O O Si O O Si O O O O O O Si O O Si Si Si Si O O O Si O O O O Si O Si O O O O O Si O O O Si O O Si O Si O O Si O O O Si O Si O O O O O Si O Si O Hf O Hf O O O O O O O O O Hf Hf Hf Hf O O O O O O O Hf Hf Hf O O O O O Hf Hf O O O O Hf O Hf O O O Hf O Hf Hf O Hf O O Hf O O O O Hf Hf Hf O Hf O O O O O Hf O Hf O O O Sr O O O Sr Sr Sr O", "tags": "11010011101110000100101101000010011000100000001101111100010111110011101111111111112121212122211211222122222122221212212212121221212111212111122211111111", "positions_angstrom": [[7.322, 6.914, 12.035], [5.718, 7.513, 9.674], [6.332, 1.3, 5.354], [4.402, 3.721, 13.039], [5.314, 8.679, 8.561], [4.929, 1.329, 6.207], [6.064, 3.35, 10.937], [7.564, 4.031, 10.684], [10.273, 7.605, 11.79], [9.841, 3.925, 7.081], [7.446, 5.562, 11.192], [8.137, 3.07, 13.388], [0.728, 3.409, 11.538], [1.359, 10.039, 5.6], [8.41, 9.022, 7.548], [3.289, 8.158, 5.78], [5.456, 6.79, 6.577], [8.087, 10.256, 11.578], [3.045, 9.826, 7.793], [9.927, 9.384, 7.119], [4.445, 6.6, 10.175], [8.284, 3.799, 7.542], [2.081, 1.367, 10.849], [0.834, 8.021, 12.979], [10.483, 0.13, 6.245], [1.739, 9.291, 13.566], [7.74, 1.018, 6.128], [6.879, 6.454, 7.271], [4.402, 2.863, 6.287], [0.426, 1.409, 7.116], [2.855, 9.819, 12.43], [3.821, 6.833, 6.56], [3.861, 0.31, 5.517], [5.14, 3.137, 15.328], [6.543, 6.86, 13.441], [8.003, 7.577, 6.943], [0.567, 2.962, 7.507], [3.082, 6.84, 8.038], [0.648, 2.11, 10.491], [7.867, 2.301, 7.114], [8.279, 9.181, 9.14], [9.19, 0.723, 5.374], [6.716, 6.516, 8.891], [3.444, 5.372, 5.933], [4.472, 10.071, 8.566], [1.948, 3.514, 6.932], [6.728, 2.132, 13.182], [4.122, 10.341, 10.124], [2.856, 9.693, 6.163], [2.489, 8.636, 14.846], [8.523, 3.324, 11.795], [3.39, 5.767, 9.231], [6.415, 7.949, 11.095], [5.445, 2.689, 12.294], [8.104, 3.951, 9.134], [0.556, 2.949, 9.125], [3.469, 4.04, 6.883], [0.092, 6.106, 11.272], [7.447, 10.14, 6.91], [0.696, 10.487, 13.872], [3.741, 3.371, 14.551], [4.547, 1.32, 12.099], [1.291, 4.978, 11.507], [8.782, 7.495, 12.466], [3.98, 4.497, 8.388], [5.157, 0.792, 7.741], [2.229, 5.216, 10.176], [10.057, 0.889, 10.298], [3.313, 0.49, 11.369], [7.414, 4.981, 6.846], [9.122, 9.98, 10.433], [10.264, 8.805, 10.725], [7.708, 6.707, 18.536], [2.091, 8.055, 18.841], [7.717, 1.267, 18.578], [6.838, 9.701, 15.454], [7.683, 2.553, 17.006], [5.86, 2.465, 18.995], [5.47, 6.97, 15.772], [9.394, 2.708, 18.98], [4.372, 4.759, 17.873], [0.913, 0.359, 16.469], [2.326, 9.586, 22.638], [6.098, 7.872, 18.769], [2.324, 2.902, 21.112], [2.675, 4.002, 17.442], [5.823, 8.151, 21.118], [0.708, 1.7, 14.923], [4.074, 6.748, 20.632], [9.376, 0.248, 18.204], [9.325, 9.582, 22.643], [7.573, 9.27, 20.825], [2.323, 1.526, 22.585], [9.262, 7.946, 18.997], [2.008, 2.905, 18.983], [4.076, 0.237, 22.21], [2.11, 9.246, 17.146], [9.183, 4.013, 17.201], [2.324, 6.776, 22.588], [0.574, 9.27, 20.822], [0.577, 6.749, 20.631], [7.855, 7.545, 16.66], [0.574, 4.02, 20.82], [5.824, 2.903, 21.112], [7.575, 0.236, 22.211], [2.322, 4.335, 22.639], [7.572, 6.75, 20.632], [1.308, 5.415, 17.422], [4.073, 1.499, 20.628], [7.574, 5.486, 22.211], [0.576, 1.498, 20.627], [9.324, 2.902, 21.112], [9.357, 5.405, 18.593], [5.825, 4.331, 22.641], [6.189, 0.021, 18.176], [4.074, 5.486, 22.213], [7.575, 1.498, 20.628], [7.302, 6.035, 15.319], [0.575, 5.486, 22.21], [9.324, 6.773, 22.585], [0.575, 1.442, 18.414], [4.074, 4.02, 20.824], [2.263, 0.221, 18.622], [9.324, 8.152, 21.116], [3.904, 2.182, 17.278], [4.077, 9.272, 20.821], [9.324, 1.522, 22.581], [0.531, 7.971, 16.751], [2.325, 8.152, 21.115], [4.285, 0.784, 18.558], [0.575, 0.237, 22.208], [4.07, 9.612, 17.104], [5.875, 8.676, 16.821], [9.389, 2.351, 14.162], [5.824, 9.58, 22.646], [9.284, 5.376, 15.724], [9.325, 4.333, 22.639], [0.391, 2.834, 16.701], [5.707, 3.46, 17.213], [7.546, 4.395, 14.089], [0.472, 6.87, 18.495], [5.825, 1.52, 22.58], [7.575, 4.02, 20.822], [5.821, 6.771, 22.587], [0.926, 6.149, 15.009], [2.556, 2.246, 14.449], [2.016, 5.372, 12.867], [7.096, 5.056, 17.184], [9.205, 9.478, 16.152], [6.45, 10.095, 13.131], [4.071, 6.481, 13.771], [3.0, 4.609, 15.323]]}, "structure_after_r2SCAN": {"cell_angstrom": [10.5, 10.5, 28.0], "elements": "Si Si O O O Si O Si Si O O Si O O Si O O O O O O Si O O Si Si Si Si O O O Si O O O O Si O Si O O O O O Si O O O Si O O Si O Si O O Si O O O Si O Si O O O O O Si O Si O Hf O Hf O O O O O O O O O Hf Hf Hf Hf O O O O O O O Hf Hf Hf O O O O O Hf Hf O O O O Hf O Hf O O O Hf O Hf Hf O Hf O O Hf O O O O Hf Hf Hf O Hf O O O O O Hf O Hf O O O Sr O O O Sr Sr Sr O", "tags": "11010011101110000100101101000010011000100000001101111100010111110011101111111111112121212122211211222122222122221212212212121221212111212111122211111111", "positions_angstrom": [[7.291, 6.888, 11.95], [5.694, 7.502, 9.652], [6.332, 1.3, 5.354], [4.286, 3.714, 12.829], [5.314, 8.679, 8.561], [4.929, 1.329, 6.207], [5.999, 3.301, 10.815], [7.496, 3.996, 10.639], [10.244, 7.52, 11.652], [9.841, 3.925, 7.081], [7.355, 5.519, 11.144], [8.012, 2.96, 13.268], [0.681, 3.343, 11.517], [1.359, 10.039, 5.6], [8.41, 9.022, 7.548], [3.289, 8.158, 5.78], [5.456, 6.79, 6.577], [8.145, 10.16, 11.626], [3.045, 9.826, 7.793], [9.927, 9.384, 7.119], [4.426, 6.586, 10.169], [8.284, 3.799, 7.542], [2.023, 1.295, 10.752], [0.818, 7.899, 12.826], [10.483, 0.13, 6.245], [1.66, 9.202, 13.411], [7.74, 1.018, 6.128], [6.879, 6.454, 7.271], [4.402, 2.863, 6.287], [0.426, 1.409, 7.116], [2.806, 9.731, 12.317], [3.821, 6.833, 6.56], [3.861, 0.31, 5.517], [4.976, 2.95, 15.054], [6.486, 6.837, 13.327], [8.003, 7.577, 6.943], [0.567, 2.962, 7.507], [3.082, 6.84, 8.038], [0.601, 2.064, 10.459], [7.867, 2.301, 7.114], [8.279, 9.181, 9.14], [9.19, 0.723, 5.374], [6.716, 6.516, 8.891], [3.444, 5.372, 5.933], [4.472, 10.071, 8.566], [1.948, 3.514, 6.932], [6.628, 2.034, 13.016], [4.123, 10.306, 10.11], [2.856, 9.693, 6.163], [2.407, 8.563, 14.694], [8.463, 3.26, 11.708], [3.371, 5.757, 9.223], [6.403, 7.964, 11.042], [5.355, 2.656, 12.17], [8.104, 3.951, 9.134], [0.556, 2.949, 9.125], [3.469, 4.04, 6.883], [0.026, 6.022, 11.114], [7.447, 10.14, 6.91], [0.578, 10.374, 13.643], [3.585, 3.256, 14.3], [4.444, 1.297, 12.033], [1.225, 4.914, 11.41], [8.77, 7.419, 12.357], [3.98, 4.497, 8.388], [5.157, 0.792, 7.741], [2.196, 5.165, 10.109], [10.001, 0.866, 10.249], [3.245, 0.443, 11.312], [7.414, 4.981, 6.846], [9.126, 9.937, 10.43], [10.279, 8.752, 10.624], [7.562, 6.561, 18.285], [1.946, 7.918, 18.576], [7.574, 1.125, 18.288], [6.684, 9.596, 15.235], [7.538, 2.412, 16.707], [5.718, 2.317, 18.704], [5.308, 6.832, 15.589], [9.238, 2.574, 18.686], [4.268, 4.613, 17.603], [0.801, 0.264, 16.216], [2.17, 9.436, 22.346], [5.949, 7.728, 18.525], [2.168, 2.752, 20.821], [2.55, 3.884, 17.204], [5.667, 8.001, 20.826], [0.594, 1.599, 14.697], [3.918, 6.598, 20.34], [9.231, 0.126, 17.882], [9.17, 9.432, 22.351], [7.418, 9.12, 20.534], [2.167, 1.376, 22.293], [9.104, 7.811, 18.722], [1.859, 2.769, 18.709], [3.92, 0.087, 21.918], [1.973, 9.125, 16.918], [9.038, 3.876, 16.933], [2.168, 6.627, 22.296], [0.418, 9.12, 20.531], [0.421, 6.599, 20.34], [7.713, 7.44, 16.426], [0.418, 3.87, 20.528], [5.668, 2.753, 20.821], [7.419, 0.086, 21.919], [2.166, 4.185, 22.347], [7.417, 6.6, 20.34], [1.204, 5.313, 17.186], [3.917, 1.349, 20.337], [7.419, 5.336, 21.92], [0.421, 1.348, 20.335], [9.169, 2.752, 20.82], [9.224, 5.274, 18.315], [5.67, 4.181, 22.35], [6.051, -0.123, 17.927], [3.918, 5.336, 21.922], [7.42, 1.348, 20.336], [7.168, 5.935, 15.137], [0.419, 5.336, 21.918], [9.169, 6.623, 22.294], [0.436, 1.315, 18.145], [3.919, 3.87, 20.533], [2.11, 0.092, 18.377], [9.169, 8.002, 20.825], [3.751, 2.041, 17.014], [3.922, 9.122, 20.529], [9.168, 1.372, 22.289], [0.381, 7.87, 16.487], [2.17, 8.003, 20.824], [4.135, 0.641, 18.298], [0.419, 0.087, 21.917], [3.932, 9.474, 16.894], [5.734, 8.559, 16.617], [9.246, 2.224, 14.03], [5.668, 9.43, 22.355], [9.164, 5.274, 15.482], [9.169, 4.183, 22.348], [0.293, 2.746, 16.435], [5.567, 3.298, 16.928], [7.372, 4.27, 13.94], [0.314, 6.755, 18.226], [5.67, 1.37, 22.288], [7.419, 3.87, 20.531], [5.666, 6.622, 22.296], [0.819, 6.038, 14.834], [2.419, 2.128, 14.123], [1.942, 5.334, 12.753], [6.97, 4.907, 16.958], [9.068, 9.361, 15.818], [6.309, 10.032, 12.97], [3.995, 6.408, 13.59], [2.851, 4.453, 15.118]]}, "run_times": ["melt and quench of 2 cells with the learned potential PET-MAD, 64 runs (152 atoms): 2,214 to 6,472 s each on 4 vCPUs (AMD EPYC, Intel Xeon).", "r²SCAN relaxation, 128 runs (152 atoms): 79 to 532 s each on 16 vCPUs (AMD EPYC, Intel Xeon).", "HSE06 single point, 4 runs (152 atoms): 392 to 471 s each on 16 vCPUs (AMD EPYC)."]}